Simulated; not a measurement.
{"material": "amorphous Hf₀.₇Ta₀.₃O₂.₁₅ on SiGe₃", "family": "amorphous insulators on silicon, germanium and other cubic channels", "design": {"channel": "SiGe3", "host": "Hf", "guest": "Ta", "share": 0.3, "nitrogen": 0}, "what": "one cell of amorphous Hf₀.₇Ta₀.₃O₂.₁₅", "formula": "Hf23Ta10O71", "method": "Quenched from the melt with the learned potential PET-MAD, which also gave the vibrations, and relaxed with its cell in r²SCAN (our DFT code). The gap with vibrations is from one snapshot, so its difference from the gap at rest is noisy. A gap is at Γ. It passes over one filled level for every 20 anions, and up to as many empty ones that are spread over fewer than ten atoms. The optical permittivity is from r²SCAN in VASP.", "check_against_measurements": {"summary": "This method failed its check, against internal photoemission from one group on 12 channels and photoemission from seven groups on silicon. Between channels, a change in the insulator's conduction edge over the channel's valence edge was 0.68 eV off (root mean square), where 0.5 was allowed and predicting no change gives 0.70. A change of insulator was 0.69 eV off for electrons, against 0.64, and 0.87 for holes, against 0.92. Without silica, both were about twice as far off as predicting no change. Against internal photoemission, the conduction edges of insulators other than silica lay 0.5 eV too low on silicon, on average, and 0.5 eV too high on germanium. Barriers for holes were 0.7 eV too high on average, and Al₂O₃'s and HfO₂'s on silicon 0.9 to 2.3 eV too high. Nine of the alloy channels weren't compared, SiGe among them. The channel's gap, which the barrier for electrons subtracts, is unchecked, as are the density, the permittivity and the bonds.", "properties": {}}, "caveats": ["By our own rule, a cell is partly crystallised if its cations' strongest Bragg peak is over half a perfect crystal's. Glassy ones have 0.15 to 0.4 of it, and some lie between.", "The hybrid's gaps of these glasses can miss those of real films by about 2 eV either way. Silica's is 9.9 eV against a measured 8.9 (Afanas'ev and Stesmans, 2000)."], "quench_ps": 14.4, "partly_crystallised": false, "density_g_cm3": 8.052, "optical_permittivity_zz": 4.015, "gap_ev": {"r2scan": 4.362, "hse06": 5.469, "dielectric_dependent_pbe0": 6.229, "dielectric_dependent_pbe0_with_vibrations": 5.957}, "cations": {"Hf": {"anions_around": 6.217, "median_bond_angstrom": 2.109}, "Ta": {"anions_around": 5.6, "median_bond_angstrom": 1.969}}, "largest_force_left_ev_angstrom": 0.032, "structure_from_learned_potential": {"lattice_angstrom": [[11.323, 0.0, 0.0], [0.0, 11.323, 0.0], [0.0, 0.0, 11.323]], "sites_fractional": [["Hf", 0.2435, 0.3961, 0.0108], ["Hf", 0.0149, 0.1845, 0.6233], ["O", 0.605, 0.6917, 0.4043], ["O", 0.473, 0.633, 0.0137], ["O", 0.8414, 0.2993, 0.8849], ["O", 0.2246, 0.6431, 0.6085], ["O", 0.8428, 0.3976, 0.1069], ["Ta", 0.9287, 0.8956, 0.0993], ["O", 0.3379, 0.4646, 0.1639], ["O", 0.8789, 0.2825, 0.5714], ["Hf", 0.5236, 0.551, 0.1656], ["O", 0.5503, 0.3852, 0.0886], ["O", 0.3843, 0.6916, 0.4685], ["Ta", 0.9928, 0.9367, 0.7661], ["Hf", 0.2398, 0.8036, 0.5002], ["Hf", 0.8384, 0.1165, 0.9354], ["O", 0.9408, 0.1027, 0.777], ["O", 0.086, 0.8034, 0.074], ["O", 0.0109, 0.5384, 0.5177], ["O", 0.6949, 0.5182, 0.6131], ["O", 0.6958, 0.5772, 0.1884], ["Hf", 0.1752, 0.5461, 0.2276], ["Hf", 0.0946, 0.6863, 0.9398], ["O", 0.3138, 0.8905, 0.1006], ["Ta", 0.3234, 0.5328, 0.5212], ["O", 0.6908, 0.1429, 0.2911], ["O", 0.7368, 0.5391, 0.9561], ["Ta", 0.9715, 0.927, 0.4931], ["O", 0.8121, 0.5795, 0.4236], ["O", 0.3172, 0.2605, 0.3437], ["O", 0.5109, 0.9957, 0.027], ["O", 0.515, 0.4471, 0.3137], ["O", 0.9175, 0.2597, 0.3064], ["O", 0.0582, 0.7627, 0.5326], ["Hf", 0.0525, 0.6287, 0.6711], ["O", 0.1439, 0.7126, 0.3089], ["Hf", 0.6265, 0.5207, 0.439], ["Ta", 0.3139, 0.9082, 0.8068], ["O", 0.6537, 0.1259, 0.5406], ["O", 0.8982, 0.826, 0.3813], ["O", 0.2969, 0.8861, 0.6419], ["O", 0.2466, 0.7399, 0.8508], ["Ta", 0.8415, 0.5795, 0.1033], ["Hf", 0.778, 0.2005, 0.4257], ["O", 0.4977, 0.9761, 0.7304], ["O", 0.6926, 0.7453, 0.7652], ["O", 0.5641, 0.9002, 0.234], ["Hf", 0.1836, 0.8812, 0.2284], ["O", 0.7263, 0.3711, 0.436], ["O", 0.3248, 0.0485, 0.8956], ["O", 0.4846, 0.4718, 0.5454], ["O", 0.9421, 0.9474, 0.9379], ["O", 0.0741, 0.0061, 0.6279], ["Hf", 0.9831, 0.4095, 0.8461], ["O", 0.4424, 0.8141, 0.8817], ["Hf", 0.6209, 0.882, 0.845], ["Ta", 0.5092, 0.0707, 0.5915], ["O", 0.1281, 0.1942, 0.4834], ["O", 0.6431, 0.8097, 0.0022], ["O", 0.9595, 0.5714, 0.9775], ["Hf", 0.4882, 0.8166, 0.0785], ["O", 0.3517, 0.4398, 0.8744], ["O", 0.3292, 0.8676, 0.3513], ["Hf", 0.6882, 0.3583, 0.9755], ["O", 0.0826, 0.3449, 0.9741], ["O", 0.1375, 0.9465, 0.4171], ["O", 0.5002, 0.585, 0.7545], ["O", 0.2397, 0.4974, 0.3862], ["O", 0.958, 0.1656, 0.0718], ["Hf", 0.3794, 0.6218, 0.8717], ["Ta", 0.2443, 0.1231, 0.3946], ["Hf", 0.9622, 0.6624, 0.3869], ["O", 0.0189, 0.9588, 0.2179], ["O", 0.5287, 0.9231, 0.4878], ["O", 0.2016, 0.5795, 0.0437], ["O", 0.2367, 0.0623, 0.2301], ["O", 0.9771, 0.5701, 0.228], ["O", 0.0038, 0.755, 0.7916], ["O", 0.1473, 0.9335, 0.8273], ["O", 0.364, 0.0824, 0.4984], ["O", 0.8568, 0.7467, 0.1205], ["O", 0.4758, 0.1437, 0.1893], ["Hf", 0.635, 0.0588, 0.1531], ["Hf", 0.4276, 0.3103, 0.2172], ["Hf", 0.8532, 0.4555, 0.5539], ["Ta", 0.9704, 0.3001, 0.1608], ["O", 0.0593, 0.3174, 0.7231], ["O", 0.1147, 0.5444, 0.8123], ["O", 0.8906, 0.8864, 0.6361], ["O", 0.7947, 0.9945, 0.1009], ["O", 0.1193, 0.3811, 0.1898], ["O", 0.7288, 0.0143, 0.8467], ["Hf", 0.6833, 0.5761, 0.7798], ["Hf", 0.3531, 0.0687, 0.0716], ["O", 0.4524, 0.7056, 0.2223], ["O", 0.6903, 0.1859, 0.0246], ["Hf", 0.456, 0.3872, 0.7141], ["O", 0.6075, 0.3933, 0.8223], ["Ta", 0.4975, 0.8125, 0.3697], ["O", 0.9059, 0.077, 0.4766], ["O", 0.4695, 0.2212, 0.6681], ["O", 0.892, 0.5249, 0.7228], ["O", 0.2952, 0.4228, 0.6411], ["O", 0.3191, 0.2507, 0.0718]]}, "structure_after_r2scan": {"lattice_angstrom": [[11.507, -0.25, 0.14], [-0.25, 11.278, -0.078], [0.14, -0.078, 11.212]], "sites_fractional": [["Hf", 0.2407, 0.385, 0.0163], ["Hf", 0.0141, 0.187, 0.6194], ["O", 0.6009, 0.6906, 0.4031], ["O", 0.4731, 0.6287, 0.0119], ["O", 0.8414, 0.2992, 0.8776], ["O", 0.2184, 0.6417, 0.6026], ["O", 0.8317, 0.3982, 0.1019], ["Ta", 0.9319, 0.9034, 0.0993], ["O", 0.3451, 0.4625, 0.1606], ["O", 0.8819, 0.2834, 0.5707], ["Hf", 0.531, 0.5512, 0.1626], ["O", 0.5544, 0.3852, 0.0851], ["O", 0.3853, 0.6961, 0.4758], ["Ta", 0.0017, 0.9389, 0.7665], ["Hf", 0.2381, 0.803, 0.4991], ["Hf", 0.8433, 0.12, 0.9352], ["O", 0.9472, 0.1039, 0.776], ["O", 0.0872, 0.8063, 0.0742], ["O", 0.006, 0.5373, 0.509], ["O", 0.6954, 0.5244, 0.6212], ["O", 0.6975, 0.5832, 0.1917], ["Hf", 0.202, 0.5487, 0.2283], ["Hf", 0.0937, 0.6851, 0.9406], ["O", 0.3161, 0.8863, 0.101], ["Ta", 0.3257, 0.5339, 0.5258], ["O", 0.6945, 0.1347, 0.296], ["O", 0.7325, 0.5396, 0.9517], ["Ta", 0.9725, 0.926, 0.4924], ["O", 0.8083, 0.5789, 0.427], ["O", 0.3243, 0.2608, 0.3466], ["O", 0.5154, 0.9923, 0.023], ["O", 0.5187, 0.4475, 0.312], ["O", 0.9101, 0.2793, 0.3104], ["O", 0.0577, 0.7635, 0.5317], ["Hf", 0.0489, 0.6296, 0.6675], ["O", 0.1443, 0.7061, 0.3036], ["Hf", 0.6284, 0.5206, 0.4417], ["Ta", 0.3186, 0.9056, 0.8065], ["O", 0.65, 0.1274, 0.5496], ["O", 0.9046, 0.8211, 0.3771], ["O", 0.3008, 0.8872, 0.6395], ["O", 0.2449, 0.7433, 0.8511], ["Ta", 0.8378, 0.5817, 0.0983], ["Hf", 0.7767, 0.1983, 0.4319], ["O", 0.4945, 0.9765, 0.7365], ["O", 0.679, 0.7498, 0.7648], ["O", 0.5586, 0.8994, 0.234], ["Hf", 0.1821, 0.8808, 0.2272], ["O", 0.7179, 0.3656, 0.4471], ["O", 0.33, 0.0461, 0.8989], ["O", 0.4836, 0.4757, 0.5484], ["O", 0.9536, 0.9602, 0.9408], ["O", 0.0761, 0.0095, 0.6226], ["Hf", 0.9878, 0.4101, 0.8425], ["O", 0.439, 0.8092, 0.8842], ["Hf", 0.6163, 0.8864, 0.85], ["Ta", 0.5044, 0.0693, 0.595], ["O", 0.1301, 0.1926, 0.479], ["O", 0.6384, 0.8098, 0.0049], ["O", 0.961, 0.5646, 0.9734], ["Hf", 0.4835, 0.8125, 0.0805], ["O", 0.3447, 0.4298, 0.8771], ["O", 0.3292, 0.8618, 0.349], ["Hf", 0.6876, 0.3543, 0.9672], ["O", 0.0791, 0.3465, 0.9748], ["O", 0.1407, 0.9442, 0.4147], ["O", 0.4847, 0.5809, 0.76], ["O", 0.2502, 0.495, 0.3865], ["O", 0.9499, 0.1789, 0.0808], ["Hf", 0.3641, 0.6179, 0.8828], ["Ta", 0.2487, 0.121, 0.3968], ["Hf", 0.9609, 0.6568, 0.3814], ["O", 0.025, 0.9648, 0.2179], ["O", 0.525, 0.9234, 0.4901], ["O", 0.2153, 0.5807, 0.033], ["O", 0.2458, 0.0594, 0.2306], ["O", 0.9561, 0.5676, 0.222], ["O", 0.0083, 0.757, 0.7957], ["O", 0.1542, 0.9385, 0.8191], ["O", 0.3655, 0.0823, 0.4978], ["O", 0.8592, 0.75, 0.1037], ["O", 0.4851, 0.1464, 0.1859], ["Hf", 0.6389, 0.0561, 0.1526], ["Hf", 0.4323, 0.3089, 0.2152], ["Hf", 0.8483, 0.4549, 0.5557], ["Ta", 0.9624, 0.3192, 0.162], ["O", 0.0663, 0.3177, 0.7197], ["O", 0.1171, 0.5492, 0.8064], ["O", 0.896, 0.8832, 0.639], ["O", 0.7979, 0.9936, 0.1046], ["O", 0.1195, 0.3964, 0.1885], ["O", 0.7349, 0.0134, 0.8496], ["Hf", 0.6605, 0.5806, 0.7853], ["Hf", 0.3619, 0.0653, 0.0725], ["O", 0.447, 0.697, 0.2242], ["O", 0.6939, 0.1842, 0.0246], ["Hf", 0.446, 0.3851, 0.7176], ["O", 0.5982, 0.3907, 0.8207], ["Ta", 0.4951, 0.8083, 0.3727], ["O", 0.9024, 0.0721, 0.4758], ["O", 0.4594, 0.2182, 0.6708], ["O", 0.9033, 0.519, 0.7194], ["O", 0.2916, 0.4232, 0.6441], ["O", 0.3197, 0.2448, 0.0752]]}, "run_times": ["r²SCAN and HSE06 on the channel's crystal in our DFT code (8 atoms): 227 s on 16 vCPUs (AMD EPYC).", "melt, quench and vibrations of the glass with PET-MAD, 6 runs (104 atoms): 1,465 to 3,469 s each on 4 vCPUs (AMD EPYC, Intel Xeon).", "r²SCAN relaxation of the glass in our DFT code, 6 runs (104 atoms): 164 to 480 s each on 16 vCPUs (AMD EPYC).", "levels of the glass in our DFT code, once with HSE06 and twice with dielectric-dependent PBE0, 6 runs (104 atoms): 425 to 805 s each on 16 vCPUs (AMD EPYC, Intel Xeon).", "melt and quench of the insulator on the channel with PET-MAD, 10 runs (230 atoms): 568 to 1,726 s each on 16 vCPUs (AMD EPYC, Intel Xeon).", "r²SCAN relaxation of the stack in our DFT code, 10 runs (230 atoms): 247 to 760 s each on 16 vCPUs (Intel Xeon)."]}